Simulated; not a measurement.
{"property": "core-level binding energies and their shifts (XPS)", "surface": "amorphous Si₃N₄ with 4.3 NH₂ and 4.3 NH per nm²", "species": "HfBr4 (hafnium tetrabromide), adsorbed whole. Its Hf is bonded to 2 N of the surface. It accepts 4 hydrogen bonds.", "series": ["Core levels after adsorption of compounds of Hf on amorphous Si₃N₄ with 4.3 NH₂ and 4.3 NH per nm², changing the ligands"], "slab": "The slab was cut from a glass that learned NEP potentials quenched from the melt, and that r²SCAN+rVV10 relaxed to zero stress. Its lower part is held, and the cut bonds there are capped with H. The learned PET-MAD-S 1.6 annealed both the glass and the slab's top, and r²SCAN+rVV10 then chose among several forms. Here its cell has 31 Si, 46 N, 28 H, Hf and 4 Br in all, on 1.16 nm², which makes 0.86 of the added species per nm². This is one patch of 1.2 nm² of one glass, whose sites differ from each other and from other patches'. Its top has tetrahedra that share an edge, which may be unusually reactive. The clean face is metastable, as a rearranged form of a slab of 105 atoms lies about 2.9 eV lower in r²SCAN+rVV10.", "definition": "A binding energy is the energy that takes one electron out of that atom's core shell, with the other electrons relaxed and the nuclei held, as in the main line of an X-ray photoelectron spectrum (XPS). It counts from the clean face's vacuum level, with the substrate's own lines held where they are on the clean face, as spectra are aligned in practice. A measured spectrum counts from the sample's Fermi level, and so lies several eV lower, so it's the distances between the lines here, the substrate's included, that compare with one. A shift is this line less the other, so that a positive one is a higher binding energy. Its initial-state part is the change in the depth of the shell's Kohn–Sham level without a hole, and its final-state part is the rest, which is negative where the hole is better screened. Satellites, multiplets and vibrations are left out.", "method": "Plane-wave PAW DFT in VASP 6.6.1, in r²SCAN, HSE06 and PBEsol, all on that one structure, with a cutoff of 450 eV, real-space projectors, Gaussian smearing of 0.05 eV, the Γ point, and the Coulomb kernel cut off across the vacuum. The PAW files are Si_GW, N_GW, H, Hf_sv_GW and Br_GW. Each energy is the difference of two self-consistent total energies, with and without the hole (ΔSCF). The hole is spherical and has no spin, and the rest of the core is frozen. The runs have no spin. The electron leaves the slab. Our own classical correction turns the thin slab, with a hole in every cell, into a thick solid with one hole. It treats the hole as a charge in a layered dielectric (after Komsa and Pasquarello, Phys. Rev. Lett. 110, 095505, 2013), whose permittivity is the slab's own answer to a field in r²SCAN. With a hole the bands' fillings are held, with few or no empty bands, so VASP's warnings of too few bands and of their order are expected. The energy is minimised until a step gains under 3 meV, or for at most 16 steps (twice, if those still gain over 30), in PBEsol from the ground state's orbitals, and then in each other functional from the last one's. That aims at the state which grows out of the ground state, though where the hole pulls an empty level down, electrons can drift into it. Charges are Bader's, from critic2, and count the hole's own. They're only a rough guide to a shift, since a hole makes its atom's basin swell, and the border between two atoms of one element moves easily. So a species' gain of Bader electrons overstates what the hole draws from the slab, most of all where its atom is bonded to the surface. A bond here is a distance within about 0.4 Å of the sum of two covalent radii.", "scale": "The calculation gives only differences, so each functional is made to match one measured line of each element, which no shift depends on: Hf 4f7/2 at 14.2 eV from the Fermi level in hafnium (as given by the X-Ray Data Booklet), with HSE06 made to match r²SCAN on HfCl4 gas instead; Br 3d5/2 at 77.36 eV in HBr gas (as given by Beach, 1985); N 1s at 405.52 eV in NH3 gas (as given by Jana and Herbert, 2023); Si 2p3/2 at 107.1 eV in SiH4 gas (our estimate from the 107.3 eV that Ozaki et al., 2016 give for Si 2p, which we take for the doublet's centre). ", "known_errors": "Our lab check was on OH, water and small molecules on oxides, half of them on TiO₂. r²SCAN missed 14 measured shifts between two lines of one element in one sample by 0.30 eV on average, or 11% of their mean size (HSE06 by 0.31 eV and PBEsol by 0.29 eV), and by 1.1 at most, and had the right sign in 14 of the 14 of 0.2 eV or more. It missed 4 distances between lines of unlike elements by 0.34 eV on average, or 0.16% (HSE06 by 0.26 eV and PBEsol by 0.53 eV), and by 0.5 at most. That met our own marks. It had no case like this one, with such a species on this sort of substrate, so these values' errors may be larger. A transition metal's own line in a compound is less sure: r²SCAN missed 6 measured shifts of Ti, Cr, Fe and Co between gases by 0.45 eV on average, or 18% (HSE06 by 0.30 eV). The scale of Hf is set in a metallic crystal, and carries over to other materials less well. On such scales r²SCAN's binding energies of gases were off from measurements by -0.1 to +0.1 eV for Sn, -1.2 to -0.3 eV for Ti, -1.1 to -0.3 eV for Cr, +0.3 to +0.4 eV for Fe and +0.2 to +0.9 eV for Co (at most 0.3%), and no other element was tested. A distance between such a line and another element's has that error too, and shifts between like compounds should be surer. On the molecules by which we chose the PAW files, r²SCAN's shifts differed on average from those of all-electron PySCF, whose whole core relaxes, by 0.04 eV for Hf (2%; 3 molecules; 0.25 eV in the final-state part alone), 0.08 eV for Br (3%; 4 molecules; 0.01 eV in the final-state part alone), 0.04 eV for N (1%; 8 molecules; 0.02 eV in the final-state part alone) and 0.18 eV for Si (7%; 6 molecules; 0.11 eV in the final-state part alone). In tests on a few insulators and semiconductors, a line moved by 0.03 eV on average and 0.16 at most with the holes twice as far apart, at the same coverage (21 holes, in PBEsol); by 0.03 eV on average and 0.10 at most with a thicker slab (9 holes, in PBEsol); by 0.01 eV on average and 0.08 at most with a finer k-mesh (15 holes, in PBEsol); by 0.03 eV on average and 0.13 at most with a cutoff of 600 eV and exact projectors (9 holes, in r²SCAN). Between our thin slabs of one compound, the distance of the substrate's own lines from each other varies by up to about 0.4 eV (0.7 in SrTiO₃). No shift of a surface species from a free molecule was checked against measurements, and such a one also has the error of the face's vacuum level. The lines are for this coverage, and include the field of the species in the other cells. In three PBEsol tests outside metals, a quarter of the coverage moved a line by 0.14 to 0.37 eV, or 14 to 27% of the species' change to the vacuum level. A line also depends on its structure: bonds 0.02 Å shorter moved one molecule's Hf 4f by 0.22 eV.", "substrate": {"about": "Its own lines are of a hole on one atom near the clean slab's middle, which is only 5 Å under its outermost atoms, moved by their initial-state shifts to the mean of that element's atoms there.", "binding_energy_eV": {"Si 2p3/2": {"r²SCAN": 105.23, "HSE06": 105.27, "PBEsol": 105.11}, "N 1s": {"r²SCAN": 401.02, "HSE06": 401.07, "PBEsol": 401.17}}, "standard_deviation_of_those_atoms'_levels_in_r²SCAN_eV": {"Si": 0.29, "N": 0.36}, "electronic_permittivity_in_the_slab's_middle_in_r²SCAN": 4.1, "change_of_the_vacuum_level_from_the_clean_face's_in_r²SCAN_eV": 1.8}, "lines": [{"line": "Hf 4f7/2", "atom": "Hf1", "which_is": "Hf in HfBr4, bonded to 4 Br, and to 2 N of the surface", "atoms_like_it_with_itself": 1, "bond_lengths_ang": {"Br": [2.5, 2.61, 2.61, 2.62], "surface N": [2.32, 2.35]}, "height_over_the_clean_face's_outermost_heavy_atom_ang": 0.8, "doubt": "Its energy was slow to settle, probably as electrons drifted into a level that the hole pulls down. So every functional's value may include some or all of that transfer, and a measured line may be split, or lie higher. ", "binding_energy_eV": {"r²SCAN": 21.1, "HSE06": 21.13, "PBEsol": 20.7}, "shifts": [{"from": "free HfBr4's Hf bonded to 4 Br", "eV": {"r²SCAN": -2.78, "HSE06": -2.75, "PBEsol": -2.8}, "initial-state_part_in_r²SCAN_eV": -1.61, "final-state_part_in_r²SCAN_eV": -1.17}], "in_r²SCAN": {"bader_charge_without_and_with_the_hole_e": [2.31, 2.2], "species'_gain_of_bader_electrons_with_the_hole": 0.34, "correction_for_the_hole's_images_already_included_eV": 2.71}}, {"line": "Br 3d5/2", "atom": "Br2", "which_is": "Br in HfBr4, bonded to Hf", "atoms_like_it_with_itself": 4, "bond_lengths_ang": {"Hf": [2.61]}, "height_over_the_clean_face's_outermost_heavy_atom_ang": 0.8, "binding_energy_eV": {"r²SCAN": 72.63, "HSE06": 72.64, "PBEsol": 72.7}, "shifts": [{"from": "free HfBr4's Br bonded to Hf", "eV": {"r²SCAN": -3.55, "HSE06": -3.56, "PBEsol": -3.49}, "initial-state_part_in_r²SCAN_eV": -2.39, "final-state_part_in_r²SCAN_eV": -1.16}], "in_r²SCAN": {"bader_charge_without_and_with_the_hole_e": [-0.63, 0.05], "species'_gain_of_bader_electrons_with_the_hole": 0.16, "range_of_the_like_atoms'_initial-state_shifts_from_this_one_eV": [-0.04, 0.09], "correction_for_the_hole's_images_already_included_eV": 2.7}}, {"line": "N 1s", "atom": "N3", "which_is": "surface N bonded to 3 Si, and to Hf of the species", "atoms_like_it_with_itself": 1, "bond_lengths_ang": {"Si": [1.8, 1.85, 1.86], "species Hf": [2.32]}, "height_over_the_clean_face's_outermost_heavy_atom_ang": -1.5, "binding_energy_eV": {"r²SCAN": 402.03, "HSE06": 402.13, "PBEsol": 402.12}, "shifts": [{"from": "the substrate's own line", "eV": {"r²SCAN": 1.01, "HSE06": 1.06, "PBEsol": 0.96}, "initial-state_part_in_r²SCAN_eV": 1.41, "final-state_part_in_r²SCAN_eV": -0.4}], "in_r²SCAN": {"bader_charge_without_and_with_the_hole_e": [-2.23, -1.72], "correction_for_the_hole's_images_already_included_eV": 2.46}}, {"line": "N 1s", "atom": "N4", "which_is": "surface N bonded to 2 H and Si, and to Hf of the species", "atoms_like_it_with_itself": 1, "bond_lengths_ang": {"H": [1.02, 1.02], "Si": [1.77], "species Hf": [2.35]}, "height_over_the_clean_face's_outermost_heavy_atom_ang": 0.1, "binding_energy_eV": {"r²SCAN": 403.37, "HSE06": 403.41, "PBEsol": 403.33}, "shifts": [{"from": "the substrate's own line", "eV": {"r²SCAN": 2.35, "HSE06": 2.33, "PBEsol": 2.17}, "initial-state_part_in_r²SCAN_eV": 1.76, "final-state_part_in_r²SCAN_eV": 0.59}], "in_r²SCAN": {"bader_charge_without_and_with_the_hole_e": [-1.66, -1.46], "correction_for_the_hole's_images_already_included_eV": 2.59}}], "agreement_of_the_functionals": {"shifts_whose_sign_they_agree_on": 4, "shifts_whose_sign_they_disagree_on": 0, "their_mean_span": "0.10 eV, or 4% of the shifts' mean size"}, "clean_face's_top_atoms'_binding_energies_in_r²SCAN_eV": ["N bonded to 2 H and Si, 1.0 Å deep: 402.50", "N bonded to H and 2 Si, 2.2 Å deep: 401.38", "N bonded to 3 Si, 3.2 Å deep: 400.43", "N bonded to 3 Si, 3.0 Å deep: 401.13"], "structure": {"about": "In Å, with z along the outward normal. The atoms with lines are numbered, and the rest of the species and the slab's nearest atoms follow.", "cell_ang": [[10.728, 0.0, 0.0], [0.593, 10.854, 0.0], [0.0, 0.0, 22.0]], "atoms": ["Hf1 0.00 0.00 0.00", "Br2 0.05 -2.61 -0.03", "N3 -0.41 -0.25 -2.27", "N4 -1.90 1.17 -0.75", "Br 2.59 -0.31 0.07", "Br -1.21 -0.09 2.18", "Br 0.70 2.50 0.31", "H -1.96 2.07 -0.28", "H -2.74 0.63 -0.53", "Si -1.57 1.17 -2.49", "Si -1.25 -1.76 -2.76", "Si 1.04 -0.37 -3.43", "H 2.75 2.56 -1.14", "N -0.01 -0.49 -4.81", "H -0.69 4.37 -1.03", "H 4.43 -0.36 -1.92", "H -2.52 -2.81 -0.95", "H 2.05 -1.95 -2.06", "H 3.59 -2.77 -0.95", "N -0.62 2.47 -3.07", "N -2.42 -1.38 -4.01", "N 1.90 -1.80 -3.05", "N -3.07 1.14 -3.40", "N 1.95 1.06 -3.41", "H -3.64 3.47 -1.29", "N -2.59 -2.21 -1.76", "N -0.36 -3.09 -3.50", "H -4.78 2.27 -1.09", "N -4.42 2.98 -1.72", "Si 0.84 2.24 -4.01", "N 4.60 0.20 -2.74"]}, "run_times": ["the ground state of a slab in VASP, in PBEsol and then r²SCAN and then HSE06, with its answer to a field (110 atoms): 948 s on 16 vCPUs (AMD EPYC).", "a core hole of a slab in VASP, in PBEsol and then r²SCAN and then HSE06, 4 runs (110 atoms): 405 to 629 s each on 16 vCPUs (AMD EPYC)."]}